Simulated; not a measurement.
{"formula": "SrAl2O4", "space_group": "P2_1", "property": "the band gap in LAK, TASK, mTASK or HLE17, semilocal stand-ins for a hybrid", "method": {"name": "a meta-GGA made for gaps, starting from the crystal as relaxed in r²SCAN", "program": "VASP 6.6.1", "settings": {"functional": "HLE17"}, "run_in": "HLE17", "in_general": "Each meta-GGA is self-consistent on the ground state's structure and magnetic order, without spin–orbit coupling. Against measured gaps, our mean signed errors for s–p semiconductors and for insulators over 4.5 eV were: TASK +0.1 and −0.5 eV, mTASK +0.4 and +0.5, LAK −0.2 and −2.4, HLE17 −0.3 and −1.7, and r²SCAN −0.6 and −2.5. All were low for oxides with empty d shells, and TASK averaged −0.7 in oxides and fluorides. VASP gives the levels, and our own scripts find the band edges. Any check in GPAW calls Libxc through a wrapper of our own for LAK and HLE17, and makes some of its PAW files afresh.", "caveats": ["HLE17's authors scaled its exchange and correlation empirically, partly to match semiconductors' measured band gaps, and this crystal may have been among those used."]}, "values": {"band_gap_in_HLE17_in_eV": 5.73, "excess_of_the_least_direct_gap_over_the_band_gap_in_HLE17_in_eV": 0.06}, "structure": {"cell": {"a": 5.164, "b": 8.808, "c": 8.445, "beta": 93.5}, "sites": [["Sr", "2a", 0.199, 0, 0.0303], ["Sr", "2a", 0.2516, 0.9929, 0.4898], ["Al", "2a", 0.2, 0.323, 0.32], ["Al", "2a", 0.2222, 0.3247, 0.7082], ["Al", "2a", 0.2713, 0.6547, 0.2], ["Al", "2a", 0.2883, 0.662, 0.8099], ["O", "2a", 0.0623, 0.1985, 0.8287], ["O", "2a", 0.0979, 0.8276, 0.7941], ["O", "2a", 0.1016, 0.5093, 0.7322], ["O", "2a", 0.1181, 0.275, 0.5131], ["O", "2a", 0.3439, 0.5027, 0.3282], ["O", "2a", 0.3541, 0.6064, 0.0082], ["O", "2a", 0.4083, 0.1769, 0.2687], ["O", "2a", 0.4369, 0.8218, 0.2639]], "relaxed_in": "r²SCAN", "starting_structure": "a measured one from the Crystallography Open Database"}, "notes_on_the_results": {"notes": ["Band gap in HLE17, by VASP, on the structure that r²SCAN gave: 5.73 eV, indirect, from the zone-boundary point k = (0.5, 0, 0) to Γ. The least direct gap is 5.80 eV, at Γ. Here k is in the reciprocal axes of the conventional cell.", "Band gap in r²SCAN itself, by our DFT code in the ground state: 4.92 eV, indirect, from the zone-boundary point k = (0.5, 0, 0) to Γ."]}, "run_times": {"this_calculation": ["VASP, HLE17 ground state and band-edge search (28 atoms, 24 k-points): 7.6 min on 16 vCPUs (AMD EPYC)."]}}